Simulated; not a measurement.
{"material": "HfO2 with Sr on 6.25% of the cation sites and compensating vacancies on 3.12% of the O sites, stress-free", "series": ["Fluorite oxides with 2 Sr on cation sites and 2 anion vacancies, in a cell of 32 formula units, stress-free: the host changes", "HfO2 with n Sr on cation sites and n anion vacancies, in a cell of 32 formula units, stress-free: the number n changes", "HfO2 with 2 X on cation sites and 2 anion vacancies, in a cell of 32 formula units, stress-free: the element X changes", "HfO2 with 2 Sr on cation sites and 2 anion vacancies, in a cell of 32 formula units, stress-free: the dopants' arrangement changes"], "method": "Plane-wave PAW DFT in our DFT code, with static nuclei, in a neutral periodic cell of 32 formula units, Hf30Sr2O62. Structures were searched with the learned potential PET-MAD, which also proposed the steps, and relaxed on r²SCAN+rVV10's forces at the k-point (¼, ¼, ¼). Values in r²SCAN, PBEsol and LDA are each relaxed again in that functional, on its own lattice, and HSE06's are single points on the r²SCAN+rVV10 structures. Energies, gaps and charges are taken on four k-points that include Γ, after a search for lower electronic states, which also tries spin in the main method, and in the others if the gap is narrow. A gap is between the last filled and the first empty level there, a defect's included. The smooth cutoff is centred at 570 eV, or 510 eV in HSE06. The cell's edges are free and its angles held. The polar phase's long axis is a, its polar and spacer layers alternate along b, and its polar axis is c. Space groups are those of the pure oxides. The starting state was tested for a plateau by relaxing its atoms further, towards 0.001 eV/Å, and then its cell if they moved, and any fall of over 0.5 meV per formula unit was kept. The reversed states and any minimum on a route weren't tested so. The cations are in one fixed quasi-random arrangement. Coordinations are Hoppe's effective ones, with their weighted bond lengths. The dopants' and vacancies' sites aren't searched again in the reversed state, so it can differ in energy. Uniform reversal is a climbing elastic band on which the rows of anions along c are held in step, as is the ions' net shift along a and b. The atoms are otherwise free. A barrier is its top over the starting state. That top wasn't tested for a second unstable direction, so a lower way may lie beside it. The polarisation is half the charge that a reversal moves along c, by Berry phases. Those phases, and the images' and the reversed state's energies, are at (¼, ¼, ¼). The steepest slope is the field along c at which the band's own path would run downhill throughout. Nothing is relaxed in a field, so it only estimates the intrinsic coercive field. Real films switch by nuclei and moving walls, at lower fields. The free path holds no atoms, and its barrier depends on the cell's size. It was searched with PET-MAD, on which its way between the saddles rests. The other methods have only the saddle that is highest in the main one.", "known_errors": ["The checks against measurements give mean differences, for r²SCAN+rVV10 unless another method is named. Our marks were set beforehand. A value's is in brackets, and changes between compositions or stresses have to be within 50% of their size, with 80% going the right way.", "The polarisation by the tetragonal route, against spontaneous ones inferred from Y-doped HfO2 films: 12% off on 3 values (mark 20%). This met our marks.", "That polarisation, against √3 times the remanent one of (111) HfO2 films with Ce, Y or Zr: 2.1 times as large on 5 values (mark 20%); the changes are 46% off; 2 of 2 go the right way. This missed our marks. A remanent value counts only the part of a film that is polar and switches.", "The steepest slope of a uniform reversal's energy against its polarisation, on the route where it's least, against the coercive fields along c of (111) HfO2 films with Ce, Y or Zr: 7.7 times as large on 5 values (mark 50%). This missed our marks. Films switch by nuclei and moving walls.", "Barriers have no measured values. Other dopants weren't checked, nor the effects of vacancies or strain.", "VASP's r²SCAN+rVV10 differs by 4% on 22 barriers (of 74 meV per formula unit on average).", "In undoped crystals, on 24 barriers (of 106 meV per formula unit on average), the differences from the RPA are 5% for r²SCAN+rVV10, 7% for r²SCAN, 5% for PBEsol, 9% for LDA and 12% for HSE06.", "The free path is searched twice, the second time harder, and the lower sound one is kept. ", "Our DFT code warns that the Berry phases' mesh is coarse, but 2×2×4 k-points changed 15 polarisations by 0.3% at most.", "Another quasi-random arrangement of the dopants changed 48 uniform barriers by 11% on average, and 37 meV per formula unit at most."], "doubts": ["Some of these results are doubtful; see the notes after them."], "starting_state": {"r²SCAN+rVV10": {"a_b_c_A": [5.258, 5.021, 5.094], "volume_per_cation_site_A3": 33.62, "by_element": {"Sr": {"coordination": 6.1, "bond_A": 2.447, "bader_charge_e": 1.59}, "Hf": {"coordination": 6.5, "bond_A": 2.124, "bader_charge_e": 2.72}, "O": {"coordination": 3.3, "bond_A": 2.127, "bader_charge_e": -1.37}}, "mean_anion_shifts_from_fluorite_A": {"tetragonal_along_a": 0.344, "polar_along_c": 0.279, "antipolar_along_c": 0.282}}, "gap_eV": {"r²SCAN+rVV10": 4.08, "HSE06": 5.2}}, "uniform_reversal": {"by the tetragonal structure": {"motion": "The threefold oxygens go back through their fluorite sites, and the same layers end polar.", "barrier_meV_per_formula_unit": {"r²SCAN+rVV10": 72.5, "PBEsol": 64.2, "HSE06": 62.7}, "polarisation_uC_per_cm2": {"r²SCAN+rVV10": 41.0, "r²SCAN": 39.6, "PBEsol": 41.7}, "steepest_slope_as_a_field_there_and_back_MV_per_cm": {"r²SCAN+rVV10": [12.3, 9.6], "PBEsol": [10.5, 9.2]}, "reversed_state's_energy_meV_per_formula_unit": {"r²SCAN+rVV10": 71.2, "r²SCAN": 67.5, "PBEsol": 61.9}, "no_field": "In r²SCAN the band takes another way, or is too irregular for one.", "r²SCAN+rVV10": {"tetragonal_minimum": "a distorted one, in which only 22% of the Hf and Zr that could have eight bonds keep them", "anions'_mean_travel_against_the_cations_A": 0.454, "effective_charge_of_an_anion_over_that_travel_e": -1.95, "images": {"charge_switched_uC_per_cm2": [0.0, 6.3, 13.5, 20.4, 26.1, 37.1, 45.6, 50.2, 56.6, 63.4, 70.3, 76.5, 82.0], "energy_meV_per_formula_unit": [0.0, 11.2, 25.2, 34.7, 38.6, 27.5, 16.2, 23.0, 38.3, 54.7, 66.8, 72.5, 71.2], "largest_force_left_eV_per_A": 0.05}}, "top": {"r²SCAN+rVV10": {"a_b_c_A": [5.221, 5.079, 5.1], "volume_per_cation_site_A3": 33.82, "by_element": {"Sr": {"coordination": 6.5, "bond_A": 2.41, "bader_charge_e": 1.59}, "Hf": {"coordination": 6.4, "bond_A": 2.123, "bader_charge_e": 2.73}, "O": {"coordination": 3.3, "bond_A": 2.13, "bader_charge_e": -1.37}}, "mean_anion_shifts_from_fluorite_A": {"tetragonal_along_a": 0.29, "polar_along_c": -0.141, "antipolar_along_c": -0.124}}, "gap_eV": {"r²SCAN+rVV10": 4.2, "HSE06": 5.33}}}, "with the layers changing roles": {"motion": "The spacer layers turn polar as the polar ones turn into spacers. Halfway is the Pbcn structure, or the tetragonal one where the antipolar shift vanishes.", "barrier_meV_per_formula_unit": {"r²SCAN+rVV10": 69.9, "r²SCAN": 65.6, "PBEsol": 64.0, "LDA": 66.5, "HSE06": 60.5}, "polarisation_uC_per_cm2": {"r²SCAN+rVV10": 43.9, "r²SCAN": 41.1, "PBEsol": 43.6, "LDA": 46.6}, "steepest_slope_as_a_field_there_and_back_MV_per_cm": {"r²SCAN+rVV10": [8.2, 4.6], "r²SCAN": [8.3, 4.9], "PBEsol": [7.3, 4.6], "LDA": [8.1, 3.8]}, "reversed_state's_energy_meV_per_formula_unit": {"r²SCAN+rVV10": 56.6, "r²SCAN": 52.6, "PBEsol": 53.4, "LDA": 57.8}, "antipolar_shift_near_halfway_A": {"r²SCAN+rVV10": 0.07, "r²SCAN": 0.09, "PBEsol": 0.07, "LDA": 0.07}, "r²SCAN+rVV10": {"anions'_mean_travel_against_the_cations_A": 0.486, "effective_charge_of_an_anion_over_that_travel_e": -1.95, "images": {"charge_switched_uC_per_cm2": [0.0, 4.1, 8.4, 14.4, 21.3, 27.9, 36.4, 50.3, 63.3, 62.4, 66.8, 73.3, 77.8, 82.8, 87.8], "energy_meV_per_formula_unit": [0.0, 3.9, 10.8, 20.3, 31.8, 41.2, 48.6, 58.6, 69.9, 69.0, 69.6, 66.5, 62.2, 58.2, 56.6], "largest_force_left_eV_per_A": 0.07}}, "top": {"r²SCAN+rVV10": {"a_b_c_A": [5.215, 5.084, 5.101], "volume_per_cation_site_A3": 33.81, "by_element": {"Sr": {"coordination": 6.9, "bond_A": 2.457, "bader_charge_e": 1.59}, "Hf": {"coordination": 6.3, "bond_A": 2.119, "bader_charge_e": 2.73}, "O": {"coordination": 3.2, "bond_A": 2.126, "bader_charge_e": -1.37}}, "mean_anion_shifts_from_fluorite_A": {"tetragonal_along_a": 0.294, "polar_along_c": -0.064, "antipolar_along_c": 0.126}}, "gap_eV": {"r²SCAN+rVV10": 4.48, "HSE06": 5.61}}}, "across the cation planes": {"motion": "The threefold oxygens go on through a plane of cations, by the Pbcm structure. That moves charge the opposite way to the other two routes.", "barrier_meV_per_formula_unit": {"r²SCAN+rVV10": 143.3, "r²SCAN": 152.3, "PBEsol": 143.0, "LDA": 142.0, "HSE06": 165.3}, "polarisation_uC_per_cm2": {"r²SCAN+rVV10": 63.0, "r²SCAN": 64.4, "PBEsol": 63.3, "LDA": 63.0}, "steepest_slope_as_a_field_there_and_back_MV_per_cm": {"r²SCAN+rVV10": [18.3, 18.3], "r²SCAN": [19.0, 19.0], "PBEsol": [18.4, 18.6], "LDA": [19.2, 19.2]}, "reversed_state's_energy_meV_per_formula_unit": {"r²SCAN+rVV10": 0.0, "r²SCAN": 0.0, "PBEsol": 0.0, "LDA": -0.1}, "r²SCAN+rVV10": {"anions'_mean_travel_against_the_cations_A": 0.674, "effective_charge_of_an_anion_over_that_travel_e": -2.03, "images": {"charge_switched_uC_per_cm2": [0.0, 7.2, 17.1, 29.9, 45.6, 63.0, 80.3, 95.9, 108.9, 118.8, 126.0], "energy_meV_per_formula_unit": [0.0, 9.4, 43.8, 89.7, 128.9, 143.2, 129.0, 90.3, 44.2, 9.4, 0.0], "largest_force_left_eV_per_A": 0.03}}, "top": {"r²SCAN+rVV10": {"a_b_c_A": [5.289, 4.975, 5.03], "volume_per_cation_site_A3": 33.09, "by_element": {"Sr": {"coordination": 6.4, "bond_A": 2.484, "bader_charge_e": 1.59}, "Hf": {"coordination": 6.1, "bond_A": 2.111, "bader_charge_e": 2.71}, "O": {"coordination": 3.0, "bond_A": 2.106, "bader_charge_e": -1.36}}, "mean_anion_shifts_from_fluorite_A": {"tetragonal_along_a": 0.338, "polar_along_c": 0.608, "antipolar_along_c": 0.608}}, "gap_eV": {"r²SCAN+rVV10": 3.96, "HSE06": 5.01}}}}, "easiest_uniform_route": {"r²SCAN+rVV10": "with the layers changing roles", "PBEsol": "with the layers changing roles or by the tetragonal structure (within 2 meV)", "HSE06": "with the layers changing roles"}, "lowest_free_path_found": {"search": "PET-MAD relaxed 14 paths, towards 3 reversed states. The one that was kept, by its r²SCAN+rVV10 top, began as the route across the cation planes, taken by single rows of oxygen. It has 8 high summits in PET-MAD, of which r²SCAN+rVV10 refined 2.", "barrier_meV_per_formula_unit": {"r²SCAN+rVV10": 22.9, "r²SCAN": 28.2, "PBEsol": 24.9, "LDA": 23.1, "HSE06": 33.2}, "PET-MAD": {"deepest_well_on_the_way_under_both_polar_states_meV_per_formula_unit": 19}, "r²SCAN+rVV10": {"barrier_eV_per_cell": 0.73, "barrier_over_the_lowest_uniform_one": 0.33, "rows_of_oxygen_at_the_top": {"under a fifth of the way": 4, "on their way": 2, "over four fifths of the way": 2}}, "top": {"r²SCAN+rVV10": {"a_b_c_A": [5.241, 4.989, 5.093], "volume_per_cation_site_A3": 33.29, "by_element": {"Sr": {"coordination": 6.1, "bond_A": 2.458, "bader_charge_e": 1.59}, "Hf": {"coordination": 6.5, "bond_A": 2.124, "bader_charge_e": 2.72}, "O": {"coordination": 3.3, "bond_A": 2.125, "bader_charge_e": -1.37}}, "mean_anion_shifts_from_fluorite_A": {"tetragonal_along_a": 0.338, "polar_along_c": 0.497, "antipolar_along_c": 0.503}}, "gap_eV": {"r²SCAN+rVV10": 4.31, "HSE06": 5.42}}}, "changes": {"from": "HfO2, stress-free", "the barrier to uniform reversal by the tetragonal structure, in meV per formula unit": {"r²SCAN+rVV10": -13.1, "PBEsol": -15.6, "HSE06": -17.5, "methods_agree_on_the_sign": "yes among these, but there is no value in r²SCAN and LDA"}, "the barrier to uniform reversal with the layers changing roles, in meV per formula unit": "Not compared, as the two cases' bands pass by different structures halfway.", "the barrier to uniform reversal across the cation planes, in meV per formula unit": {"r²SCAN+rVV10": -24.4, "r²SCAN": -29.7, "PBEsol": -27.5, "LDA": -24.2, "HSE06": -34.8, "methods_agree_on_the_sign": "yes"}, "the barrier on the lowest free path found, in meV per formula unit": {"r²SCAN+rVV10": -38.0, "r²SCAN": -37.2, "PBEsol": -35.1, "LDA": -36.6, "methods_agree_on_the_sign": "yes"}, "the polarisation that reverses by the tetragonal structure, in μC/cm²": {"r²SCAN+rVV10": -12.9, "r²SCAN": -12.6, "PBEsol": -12.7, "methods_agree_on_the_sign": "yes among these, but there is no value in LDA"}, "the polarisation that reverses across the cation planes, in μC/cm²": {"r²SCAN+rVV10": -5.2, "r²SCAN": -4.9, "PBEsol": -4.4, "LDA": -4.4, "methods_agree_on_the_sign": "yes"}}, "r²SCAN+rVV10_structure_at_the_top_with_the_layers_changing_roles": {"cell_A": [[10.43, 0.0, 0.0], [0.0, 10.168, 0.0], [0.0, 0.0, 10.202]], "fractional_positions": {"Sr": "0.9895 0.9811 0.0123; 0.2574 0.4910 0.2607", "Hf": "0.0075 0.0006 0.5279; 0.9794 0.2470 0.2712; 0.9934 0.2676 0.7793; 0.0134 0.5023 0.0274; 0.0154 0.4885 0.5156; 0.9886 0.7563 0.2825; 0.0165 0.7307 0.7485; 0.2282 0.9983 0.2777; 0.2425 0.9968 0.7622; 0.2315 0.2220 0.0034; 0.2591 0.2603 0.5238; 0.2460 0.4952 0.7837; 0.2667 0.7654 0.0318; 0.2592 0.7539 0.5183; 0.4946 0.0209 0.0301; 0.5084 0.9977 0.5304; 0.4904 0.2450 0.2816; 0.4926 0.2605 0.7743; 0.5040 0.5232 0.0105; 0.5057 0.4996 0.5238; 0.4972 0.7614 0.2839; 0.4966 0.7501 0.7632; 0.7387 0.0089 0.2660; 0.7542 0.0194 0.7583; 0.7514 0.2477 0.0158; 0.7583 0.2649 0.5271; 0.7364 0.5031 0.2793; 0.7533 0.5137 0.7794; 0.7559 0.7479 0.0329; 0.7635 0.7597 0.5273", "O": "0.1438 0.1120 0.1360; 0.0725 0.1063 0.3730; 0.1641 0.1116 0.6181; 0.1106 0.1249 0.8685; 0.0884 0.3575 0.1421; 0.1313 0.3557 0.4088; 0.1106 0.3751 0.6543; 0.1419 0.3665 0.8999; 0.1660 0.6080 0.0890; 0.0907 0.6234 0.3911; 0.1608 0.6254 0.6387; 0.0861 0.5916 0.8612; 0.1201 0.8462 0.1614; 0.1426 0.8740 0.4076; 0.1105 0.8756 0.6467; 0.1581 0.8554 0.8843; 0.3919 0.1764 0.1189; 0.3282 0.1477 0.3689; 0.4106 0.1402 0.6307; 0.3539 0.1187 0.8803; 0.4003 0.3745 0.4120; 0.3566 0.3830 0.6556; 0.3889 0.3791 0.9086; 0.4131 0.6608 0.1296; 0.3553 0.6537 0.3872; 0.4076 0.6336 0.6326; 0.3554 0.6326 0.8839; 0.3542 0.9162 0.1438; 0.3938 0.8955 0.3999; 0.3625 0.8794 0.6505; 0.4317 0.8746 0.9059; 0.6331 0.1426 0.1429; 0.5826 0.1021 0.3796; 0.6530 0.1296 0.6274; 0.6030 0.1344 0.8874; 0.5203 0.4036 0.1632; 0.6442 0.3637 0.3944; 0.6072 0.3801 0.6529; 0.6444 0.3954 0.9067; 0.6546 0.6144 0.1326; 0.5898 0.6119 0.3812; 0.6578 0.6273 0.6369; 0.6126 0.6485 0.8884; 0.6005 0.8849 0.1430; 0.6461 0.8658 0.4002; 0.6142 0.8827 0.6602; 0.7408 0.9064 0.9144; 0.8736 0.1327 0.1428; 0.8287 0.1416 0.3883; 0.9075 0.1400 0.6362; 0.8537 0.1489 0.8771; 0.8213 0.3778 0.1502; 0.8897 0.3889 0.3973; 0.8579 0.3875 0.6538; 0.8917 0.3951 0.9000; 0.9095 0.6335 0.1332; 0.8329 0.6449 0.3775; 0.9087 0.6329 0.6191; 0.8563 0.6662 0.8744; 0.8469 0.8678 0.1657; 0.8949 0.8844 0.4095; 0.8675 0.8828 0.6631"}}, "notes_on_the_results": {"doubts": ["In LDA, the reversed state of the route by the tetragonal structure relaxed to a structure nearer to the tetragonal phase. It ended 0.38 Å rms from the pure tetragonal phase, with 3 atoms over 0.7 Å from its sites, and 24% of the way to the antipolar phase.", "In r²SCAN the band by the tetragonal structure settled on another way than in r²SCAN+rVV10, so its top (70.3 meV per formula unit) isn't counted as this route's barrier.", "In r²SCAN+rVV10 the band with the layers changing roles turns sharply at its highest image, which thus wasn't climbing when the band ended. So that barrier is only that image's height, and may be no saddle's."]}, "run_times": ["tighter r²SCAN+rVV10 relaxations of the phases in our DFT code, 13 runs (94 atoms): 55 to 92 s each on 8 vCPUs (AMD EPYC, Intel Xeon).", "one route's r²SCAN+rVV10 relaxations and elastic bands in our DFT code, with starts and steps from PET-MAD, 4 runs (94 atoms): 879 to 2,357 s each on 4 vCPUs (AMD EPYC).", "a search for paths with PET-MAD, and its r²SCAN+rVV10 saddles in our DFT code (94 atoms): 1,166 s on 8 vCPUs (AMD EPYC).", "a search for paths with PET-MAD, and its r²SCAN+rVV10 saddles in our DFT code (94 atoms): 1,314 s on 16 vCPUs (AMD EPYC).", "r²SCAN+rVV10 single points in our DFT code, with a search for lower electronic states and Bader charges (94 atoms): 1,359 s on 8 vCPUs (AMD EPYC).", "the phases, bands and saddle relaxed again in r²SCAN, in our DFT code, with steps from PET-MAD (94 atoms): 3,422 s on 8 vCPUs (AMD EPYC).", "tighter r²SCAN relaxations of the phases in our DFT code (94 atoms): 255 s on 8 vCPUs (AMD EPYC).", "r²SCAN single points in our DFT code, with a search for lower electronic states (94 atoms): 479 s on 16 vCPUs (AMD EPYC).", "the phases, bands and saddle relaxed again in PBEsol, in our DFT code, with steps from PET-MAD (94 atoms): 2,268 s on 8 vCPUs (AMD EPYC).", "tighter PBEsol relaxations of the phases in our DFT code (94 atoms): 199 s on 8 vCPUs (AMD EPYC).", "PBEsol single points in our DFT code, with a search for lower electronic states (94 atoms): 95 s on 16 vCPUs (AMD EPYC).", "the phases, bands and saddle relaxed again in LDA, in our DFT code, with steps from PET-MAD (94 atoms): 2,157 s on 8 vCPUs (AMD EPYC).", "tighter LDA relaxations of the phases in our DFT code (94 atoms): 231 s on 8 vCPUs (AMD EPYC).", "LDA single points in our DFT code, with a search for lower electronic states (94 atoms): 70 s on 16 vCPUs (AMD EPYC).", "HSE06 single points in our DFT code, with a search for lower electronic states (94 atoms): 77 s on one H200.", "r²SCAN+rVV10 single points in our DFT code, with a search for lower electronic states and Berry phases (94 atoms): 1,016 s on 16 vCPUs (AMD EPYC).", "r²SCAN single points in our DFT code, with a search for lower electronic states and Berry phases (94 atoms): 1,007 s on 16 vCPUs (AMD EPYC).", "PBEsol single points in our DFT code, with a search for lower electronic states and Berry phases (94 atoms): 370 s on 16 vCPUs (AMD EPYC).", "LDA single points in our DFT code, with a search for lower electronic states and Berry phases (94 atoms): 186 s on 16 vCPUs (AMD EPYC).", "r²SCAN+rVV10 single points in our DFT code, with a search for lower electronic states, 2 runs (94 atoms): 199 to 237 s each on 8 vCPUs (AMD EPYC).", "HSE06 single points in our DFT code, with a search for lower electronic states, 2 runs (94 atoms): 14 s each on one H100."]}